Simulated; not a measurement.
{"formula": "Sc2PtGa3", "space_group": "Pmm2", "property": "orbital make-up of the electronic states", "method": {"name": "r²SCAN, with Löwdin's projections of the states", "program": "our DFT code", "known_error": "In our tests on 61 crystals, our DFT code and VASP agreed within 0.05 eV on a centre and 1 point on a share nine times in ten, but another choice of orbitals often changes a share by 10 to 60% of itself, and typically moves a centre by 0.1 eV, or by 0.3 for an early metal's d and 0.7 for a metal's p."}, "notes": ["Our DFT code projects the states on free atoms' orbitals, made orthogonal by Löwdin's method, and our own script averages over energy, so counts and shares are approximate.", "A shell's centre is the mean energy of the middle 80% of its filled states, over all its element's atoms, and its marks are the means around their 10% and 90% points. Its count includes its share of the bonds, so a formally empty shell has one too.", "Energies are from the Fermi level, and states are counted down to −12 eV, or −17 for Sc 3d, Ga 4s and Ga 4p. A shell may have gaps between its marks, so its centre is a mean and needn't be a level. Weight in a distant band can pull a mark far out, and the centre too.", "Densities of states are of both spins, and are converged to about 5%, except beside narrow peaks and in dips. Those at the Fermi level are averaged over about 0.1 eV, so beside a steep edge they take in its tail.", "The rest of the states lies in shells that aren't named, such as most elements' outer s, or in no orbital, as between the atoms. Most metals' empty p shells aren't projected on, so their neighbours' counts and shares take in part of that weight.", "The d shell of Sc is wide enough to take in part of the neighbours' states, so its weight in the filled states and at the Fermi level can be too high.", "These states are calculated without spin–orbit coupling, which would split Pt 5d."], "structure": {"cell": {"a": 3.286, "b": 4.314, "c": 7.455}, "sites": [["Sc", "1a", 0, 0, 0], ["Sc", "1b", 0, 0.5, 0.4722], ["Pt", "1c", 0.5, 0, 0.3211], ["Ga", "1c", 0.5, 0, 0.6544], ["Ga", "1d", 0.5, 0.5, 0.151], ["Ga", "1d", 0.5, 0.5, 0.8197]], "relaxed_in": "r²SCAN", "starting_structure": "a calculated one from the Alexandria database"}, "values": {"filled_shells": {"Sc 3d": {"electrons_per_atom": 1.8, "centre_eV": -2.25, "lower_mark_eV": -6.2, "upper_mark_eV": -0.3}, "Pt 5d": {"electrons_per_atom": 9.0, "centre_eV": -3.78, "lower_mark_eV": -5.0, "upper_mark_eV": -2.1}, "Ga 4s": {"electrons_per_atom": 1.1, "centre_eV": -7.18, "lower_mark_eV": -9.7, "upper_mark_eV": -2.6}, "Ga 4p": {"electrons_per_atom": 2.4, "centre_eV": -3.37, "lower_mark_eV": -7.6, "upper_mark_eV": -0.7}}, "states_at_the_fermi_level_per_eV_per_atom": 0.48, "mean_states_per_eV_per_atom_in_ranges_from_the_fermi_level": {"−1.5 to 0 eV": 0.46, "−0.3 to 0 eV": 0.42, "0 to 0.3 eV": 0.51, "0 to 1.5 eV": 0.49}, "shares_at_the_fermi_level_percent": {"Sc 3d": 55, "Ga 4p": 27, "Pt 5d": 8, "Ga 4s": 3, "the rest": 7}, "states_at_the_fermi_level_per_eV_per_atom_of_its_element": {"Sc 3d": 0.78, "Pt 5d": 0.22, "Ga 4s": 0.03, "Ga 4p": 0.26}}, "ground_state": {"method": "r²SCAN", "program": "our DFT code", "energy_above_hull_meV_per_atom": 81, "magnetic_order": "none"}, "notes_on_the_results": {"notes": ["Within 1.5 eV of the Fermi level the density of states, per eV and atom and averaged over about 0.1 eV, is highest (0.75) at the upper end of that range. Within 1.5 eV of the Fermi level it is lowest (0.38) at +0.80 eV.", "The remaining notes are on the crystal's structure and ground state.", "Another structure of this formula, one from Alexandria in space group Fmmm, lies 20 meV per atom below the crystal."]}, "run_times": {"this_property": ["Our DFT code, r²SCAN single point with density of states (6 atoms, 440 k-points, 2,700-point k-mesh for the density of states): 30 s on 16 vCPUs (Intel Xeon)."]}}